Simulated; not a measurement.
{"step": "BO* → B* + O*", "face": "Rh(211)", "about": "Part of a survey of atoms and small clusters of C, B, Si and P, some with N or O, which a precursor or co-reactant might leave in the thermal atomic layer deposition of Rh on itself. The slab was cut from the crystal at rev-vdW-DF2's lattice (a = 3.811 Å), and is 8.4 Å thick, with its lowest 50% of atoms held. It has (111) terraces three atoms wide, between (100) steps. In rev-vdW-DF2's tests of this slab with Cl, CO and an adatom, a finer k-mesh than the energies' moved an energy of adsorption by up to 0.02 eV (1.3%), a wider cell (where the site was the same) by 0.006 eV (0.4%), and more held layers by 0.03 eV (1.7%), where the percentages are of those energies' mean size. The clean slab has no moment in rev-vdW-DF2, but r²SCAN+rVV10 has a magnetic state that is 2 meV an atom lower, which isn't used.", "method": "Plane-wave PAW DFT in our DFT code. rev-vdW-DF2 made the structures and vibrations, from starts that learned potentials proposed, and r²SCAN+rVV10, optB88-vdW and RPBE are single points on those structures. optB88-vdW is close kin to rev-vdW-DF2, so their agreement shows little, and RPBE has no dispersion, so it binds large fragments too weakly. A star marks what is adsorbed. Each fragment is alone in its cell on a clean face, where a film that grows is crowded and rough. Energies are electronic, with no zero-point energy unless they say so. The slab is Rh72, with its lowest 36 atoms held, in a cell of 1.07 nm² by 22.5 Å, with a dipole correction. Its k-mesh is 2×2 shifted for structures and 3×3 for energies, which are extrapolated from a Gaussian smearing of 0.2 eV. Each energy had a search for lower electronic states. rev-vdW-DF2's also tested for a magnet, and the other methods have spin only where it found one. Wavenumbers are with the slab held still, so by the reduced mass the stretch of a bond to one of its atoms is too low, by up to about half where that atom is much the lighter. Reactants and products are each at their lowest found, and apart, from runs that aren't among those timed here. Atoms count as bonded within 1.22 times the sum of their covalent radii plus 0.1 Å, and hollows of different stacking aren't told apart.", "search": "The learned potential PET-MAD began 18 scans and 40 guesses with the bonds half made, and refined the lowest, which it also tried at 24 other places. Another learned potential climbed from 32 copies of the lowest tops. DFT tried 1 of the lowest paths, and a lower one may exist. Moves between sites and conformers are taken to be faster than the step. One calculator jumped between all these structures, which is the likely cause of any warning on its trajectory's energy.", "known_errors": ["Against 15 barriers of small molecules on Ru, Rh, Ir and NiAl, derived from measurements (three are those of functionals that match molecular beams, one of them RPBE), the mean absolute error was 0.41 eV (46% of the mean size) in rev-vdW-DF2, 0.50 (55%) in r²SCAN+rVV10, 0.35 (39%) in optB88-vdW and 0.16 (18%) in RPBE. On average rev-vdW-DF2 put the 7 from the gas 0.56 eV (77%) too low, the 5 splittings on the surface 0.29 eV (31%) too low and the 3 recombinations 0.28 eV (22%) too high. In rev-vdW-DF2, 29 differences between them of over 0.2 eV (0.87 on average) were 58% off, and 86% had the right sign. So rev-vdW-DF2 missed our pass mark (0.2 eV and 25%, with differences under 50% off and 85% right in sign). RPBE met it. Trends between faces are barely tested. No measured case had a halogen, a precursor or a large ligand, or was on Mo or a silicide.", "No measured case had B, Si, P, a bare cluster or a C–C scission, and the error in an energy of formation grows with each atom.", "A random 162 steps were searched again on PET-MAD alone, about three times as hard and from another seed. In rev-vdW-DF2 its top was over 0.1 eV lower (about 14% of a typical barrier) in 24, and that much higher in 11. Only 10 of the lower ones were converged saddles that lead to the products, and those were at most 0.5 eV lower.", "As a test of the program alone, VASP made r²SCAN+rVV10 single points on the same structures for 1099 steps of smaller fragments without spin. Its barriers differed from our DFT code's by a mean 0.004 eV (0.6% of their mean size), and by at most 0.03."], "outcome": "The top is a saddle that was converged on DFT's forces, with a negative curvature along its mode. DFT relaxations from its two sides gave the structures before and after it. Those could stop at 0.05 eV/Å, so either may be a shelf and no true minimum.", "top_above_the_reactants_eV": {"rev-vdW-DF2": 1.77, "r²SCAN+rVV10": 1.84, "optB88-vdW": 1.86, "RPBE": 1.71, "range": "0.15 eV, 8% of their mean size (0.09 eV without RPBE)"}, "reaction_energy_eV": {"rev-vdW-DF2": 0.86, "r²SCAN+rVV10": 0.83, "optB88-vdW": 0.95, "RPBE": 0.79, "range": "0.16 eV, 19% of their mean size (0.12 eV without RPBE)", "signs": "agree"}, "rates": {"about": "By transition-state theory, at kT/h over the highest in free energy of the top and the two sides, with no tunnelling, diffusion or count of equivalent paths. Where two fragments meet, a constant is per site, and is to be multiplied by both coverages. The adsorbate's atoms vibrate harmonically on a rigid slab, with imaginary modes and those under 50 cm⁻¹ raised to that, which understates the entropy of what is loosely bound.", "°C": [200, 300, 400], "forward": {"rev-vdW-DF2_zero_point_change_to_the_top_eV": -0.02, "rev-vdW-DF2_prefactor_over_the_top_at_300_°C_per_s": "3.1e+12", "log10_rate_constant_per_s": {"rev-vdW-DF2": [-6.1, -2.8, -0.6], "r²SCAN+rVV10": [-6.8, -3.5, -1.1], "optB88-vdW": [-7.1, -3.7, -1.2], "RPBE": [-5.4, -2.3, -0.1], "range": [1.7, 1.4, 1.1], "range_without_RPBE": [1.0, 0.9, 0.6]}}, "backward": {"rev-vdW-DF2_zero_point_change_to_the_top_eV": -0.01, "rev-vdW-DF2_prefactor_over_the_top_at_300_°C_per_s": "3.6e+12", "log10_rate_constant_per_s": {"rev-vdW-DF2": [3.0, 4.7, 5.9], "r²SCAN+rVV10": [1.9, 3.8, 5.1], "optB88-vdW": [3.0, 4.7, 5.9], "RPBE": [3.0, 4.6, 5.8], "range": [1.1, 0.9, 0.8], "range_without_RPBE": [1.1, 0.9, 0.8]}}}, "in_rev-vdW-DF2": {"apart": {"BO*": "B to 3 Rh; O to 2 Rh", "B*": "B to 5 Rh", "O*": "O to 2 Rh"}, "along_the_path": {"before": {"eV_against_the_top_on_the_structures_mesh": -1.76, "parting_B1–O2_Å": 1.33, "bonded": "B to 3 Rh; O to 2 Rh"}, "top": {"eV_against_the_top_on_the_structures_mesh": 0.0, "parting_B1–O2_Å": 2.06, "bonded": "B to 5 Rh; O to 2 Rh"}, "after": {"eV_against_the_top_on_the_structures_mesh": -0.62, "parting_B1–O2_Å": 3.0, "bonded": "B to 5 Rh; O to 3 Rh"}}, "at_the_top": {"bonds_to_the_slab_Å": {"B1–Rh(s)": [2.02, 2.02, 2.08, 2.08, 2.18], "O2–Rh(s)": [1.94, 1.94]}, "bader_charge_e": -0.35, "bader_charges_e": {"B1": 0.38, "O2": -0.73}, "work_function_eV": {"clean": 5.15, "with_it": 5.43}, "d_band_centre_of_the_bonded_atoms_when_clean_eV": -1.84, "largest_move_of_a_slab_atom_Å": 0.28, "wavenumbers_cm-1": "204i 274 400 474 571 582", "structure_Å": "B1 0.00 0.00 -0.44; O2 -0.55 -0.68 1.43; Rh(s) -0.77 -0.94 -2.24; Rh(s) 1.78 -0.07 -1.38; Rh(s) -0.42 1.73 -1.38; Rh(s) -1.96 -0.07 0.24; Rh(s) 0.32 -1.94 0.24"}}, "run_times": ["a search for a fragment's poses with the learned potential PET-MAD (74 atoms): 333 s on 16 vCPUs (Intel Xeon).", "a search for a step's saddles with the learned potential PET-MAD (74 atoms): 420 s on 16 vCPUs (AMD EPYC).", "rev-vdW-DF2 search for a saddle and its ends in our DFT code, with the learned potential PET-MAD choosing the steps (74 atoms): 592 s on 16 vCPUs (Intel Xeon).", "rev-vdW-DF2 relaxation of a slab in our DFT code (72 atoms): 34 s on 16 vCPUs (AMD EPYC).", "rev-vdW-DF2 single point on a slab in our DFT code, with a search for lower electronic states, 3 runs (72 to 74 atoms): 15 to 549 s each on 16 vCPUs (AMD EPYC, Intel Xeon).", "r²SCAN+rVV10 single point on a slab in our DFT code, with a search for lower electronic states, 2 runs (72 to 74 atoms): 128 to 139 s each on 16 vCPUs (AMD EPYC).", "optB88-vdW single point on a slab in our DFT code, with a search for lower electronic states, 2 runs (72 to 74 atoms): 33 to 54 s each on 16 vCPUs (AMD EPYC).", "RPBE single point on a slab in our DFT code, with a search for lower electronic states, 2 runs (72 to 74 atoms): 38 to 54 s each on 16 vCPUs (AMD EPYC, Intel Xeon).", "searches for saddles and their ends with a learned potential, and not DFT (74 atoms): 26 s on one shared H100.", "rev-vdW-DF2 force constants of an adsorbate by finite differences in our DFT code (74 atoms): 575 s on 16 vCPUs (Intel Xeon)."]}